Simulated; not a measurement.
{"formula": "ZnCoF5", "space_group": "P-1", "property": "Bader charges", "method": {"name": "r²SCAN+U (U = 2.3 eV on Co), with Bader's analysis of the density", "program": "our DFT code", "known_error": "In our tests on over 100 crystals, our DFT code's and VASP's mean charges of an element differed by 0.01 e in the median, and by about 0.3 e at most, in perchlorates, where our DFT code's match a calculation with all the electrons."}, "notes": ["A Bader charge is not an oxidation state: in a salt it's usually smaller, and in an alloy it also counts how the atoms share the space.", "Our own script averages the atoms' charges, and gives any maximum of the density on a bond between two like atoms of a non-metal or metalloid to those atoms.", "The remaining notes are on the crystal's structure and ground state.", "In our tests on five chlorides and bromides, the gap in r²SCAN with a U was up to 1.5 eV too narrow. We have tested no fluoride, whose gap may be several eV too narrow.", "r²SCAN+U can choose the wrong magnetic order, or give one to a crystal that really has none."], "values": {"mean_charges_e": {"Zn": 1.57, "Co": 2.01, "F": -0.72}, "mean_basin_volumes_Å3": {"Zn": 8.8, "Co": 7.3, "F": 13.8}}, "structure": {"cell": {"a": 5.132, "b": 5.308, "c": 7.204, "alpha": 109.78, "beta": 96.46, "gamma": 107.99}, "sites": [["Zn", "2i", 0.4652, 0.2374, 0.7644], ["Co", "1a", 0, 0, 0], ["Co", "1g", 0, 0.5, 0.5], ["F", "2i", 0.1142, 0.8728, 0.7407], ["F", "2i", 0.1798, 0.3608, 0.6521], ["F", "2i", 0.2717, 0.9059, 0.1204], ["F", "2i", 0.292, 0.3539, 0.0372], ["F", "2i", 0.3482, 0.7125, 0.4508]], "relaxed_in": "r²SCAN+U (U = 2.3 eV on Co)", "starting_structure": "a calculated one from the Alexandria database"}, "ground_state": {"method": "r²SCAN+U", "program": "our DFT code", "energy_above_hull_meV_per_atom": 33, "magnetic_order": "antiferromagnetic"}, "run_times": {"this_property": ["Our DFT code, r²SCAN+U single point with Bader charges (28 atoms, 120 k-points, spin-polarised): 1.7 min on 16 vCPUs (AMD EPYC)."]}}